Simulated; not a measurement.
{"formula": "Sr2YTaO6", "space_group": "P2_1/c", "property": "large polarons", "method": {"name": "r²SCAN, by Fröhlich's model and Feynman's solution of it, from the band masses, the Born charges and the vibrations at Γ", "program": "dft", "known_error": "In our tests on six simple semiconductors and halides, the electrons' coupling lay within 20% of the value that follows from measurements in five (listed by Devreese, arXiv:cond-mat/0004497) and was half of it in CuCl (whose measured phonon we took from memory), and holes, edges of d or f bands and compounds of Pb, Bi or Po weren't tested."}, "notes": ["Spin–orbit coupling is left out. Where an edge is made of the levels of Ta, other than s levels, it can change that carrier's mass severalfold, and the other values change with the mass.", "Masses are in electron masses, at the polar phonons' energy from each band edge, and α is the Fröhlich coupling. The model leaves out short-range forces, which can trap a carrier whatever its α.", "Here k is in the reciprocal vectors of the cell that is given.", "The remaining notes are on the crystal's structure and ground state.", "In a wide-gap oxide of Ti, V, Nb, Ta, Mo or W, the gap in r²SCAN is typically 0 to 15% below the measured edge of absorption, by our tests."], "structure": {"cell": {"a": 5.808, "b": 5.884, "c": 10.07, "beta": 125.02}, "sites": [["Sr", "4e", 0.258, 0.0363, 0.7496], ["Y", "2a", 0, 0, 0], ["Ta", "2d", 0.5, 0, 0.5], ["O", "4e", 0.1848, 0.0238, 0.2655], ["O", "4e", 0.2676, 0.6973, 0.041], ["O", "4e", 0.3502, 0.226, 0.0447]], "relaxed_in": "r²SCAN", "starting_structure": "a measured one from the Crystallography Open Database"}, "values": {"electron_frohlich_coupling": 2.74, "electron_polaron_binding_meV": 199, "electron_polaron_mass_m_e": 1.6, "hole_frohlich_coupling": null, "hole_polaron_binding_meV": null, "hole_polaron_mass_m_e": null, "mean_longitudinal_polar_phonon_meV": 70}, "ground_state": {"method": "r²SCAN", "program": "dft", "energy_above_hull_meV_per_atom": 0, "magnetic_order": "none"}, "notes_on_the_results": {"notes": ["ε∞ is 4.04 and ε₀ is 26.4, and 1/ε∞ − 1/ε₀, as a mean over directions, is 0.210. The longitudinal polar modes that screen most lie between 49 and 87 meV.", "Electrons, at Γ: the conductivity mass is 0.93, and α uses ⟨√m⟩² = 0.84. Summed over the polar modes, α is 2.74, and with a mean phonon of 70 meV the length √(ħ/2mω) is 8.0 Å. The polaron is bound by 199 meV, and its mass is 1.6.", "Holes, at a point near k = (0.16, 0, 0): the conductivity mass is 7.3, and α uses ⟨√m⟩² = 10. Summed over the polar modes, α is 9.50, and with a mean phonon of 70 meV the length √(ħ/2mω) is 2.3 Å. The polaron is bound by 869 meV, and its mass is 660. By direction and band, the masses run from about 3.9 to 20 or more, so one mass stands for them only roughly. The polaron's binding and mass are unsure, since so strongly coupled a carrier may well trap itself and hop, which a large polaron's model doesn't describe. The conductivity mass and the polaron's mass are unsure, since they depend on how the band is interpolated and averaged between the calculated directions. None of these numbers for the holes counts as a value, since in r²SCAN another valley at a point near k = (0, 0.2, 0.15), or a flat stretch of the band, lies within 0.05 eV of their edge, and the model leaves that out.", "Each band within 0.12 eV of an edge is calculated out to 0.4 Å⁻¹ from it, and interpolated smoothly between the calculated directions. The conductivity mass is from the carriers' mean squared speed in those bands, by Boltzmann's weights. Their kT is set to two fifths of the phonons' energy, so that a parabolic band's current would be carried at that energy.", "For the coupling and the range of masses, a band is taken as a parabola in each direction, which understates α and the polaron's mass where it flattens further out. Where it doesn't reach the phonons' energy, the parabola is fitted where it comes nearest to that, and is rough. In the coupling, a split-off band counts by its Boltzmann factor at 300 K, or is left out if it's over 0.04 eV away and flat in some direction. A polaron's mass is the conductivity mass times the factor that Feynman's whole solution gives for the ellipsoid that best fits its band."]}, "run_times": {"this_property": ["r²SCAN DFPT Γ-point phonons, permittivity and Born charges with their ground state (20 atoms, 36 k-points, 144-point k-mesh for the field's response in a reduced basis): 7.7 min on 16 vCPUs (Intel Xeon).", "r²SCAN single point with band energies, 4 runs (20 atoms, 36 k-points): from 6 s (bands at 30 k-points) to 21 s (bands at 197 k-points) on 16 vCPUs (Intel Xeon), summing to 47 s.", "r²SCAN single point with band energies, 2 runs (20 atoms, 36 k-points): 8 s (bands at 1 k-point) and 9 s (bands at 5 k-points) on 4 vCPUs (Intel Xeon).", "Together these used 2.3 vCPU-hours."]}}